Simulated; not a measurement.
{"material": "3 layers of α-In₂Se₃-type Ga₂Se₃ (fourfold side down), stacked as AbBcA BcCaB CaAbC", "series": ["3 layers of α-In₂Se₃-type Ga₂Se₃: the stacking changes"], "method": "Plane-wave PAW DFT in VASP, with static nuclei and a dipole correction, for a free-standing stack. It's relaxed in r²SCAN+rVV10 at 480 eV and 12×12 k-points, and again in each of rev-vdW-DF2, optB86b-vdW and LDA, on that method's own lattice. The lattice is the lone layer's. HSE06-D3(BJ) gives single points on the r²SCAN+rVV10 structures, at 350 eV and 6×6 k-points. Levels are generalised Kohn–Sham ones, on the mesh and the lines of symmetry, or for HSE06 on its mesh and at the main method's edges and valleys. Spin–orbit coupling is left out unless it's named, and starts with spin were tried in r²SCAN+rVV10. Each layer's type of structure is assumed, and it may never have been made in that form. The stacking is chosen, and keeps its threefold symmetry. It needn't be the lowest. Where a gap is closed, or so small that the smearing lets charge cross it, those k-points are too few. So unless a doubt says otherwise, the levels there, and any step and moved electrons, are from single points with 30×30 k-points and a smearing of 0.01 eV. So is the binding energy, while the structures keep the usual settings. The FFT grids are set by hand, so that compared runs share them, and VASP warns wherever one is under its accurate size.", "definitions": "A stacking's letters are its planes' sites from the bottom, with capitals for the anions and a space between layers. Two layers are parallel if the sites run the same way from the first plane of each to its second. The binding energy is against the layers alone on the same lattice, per area of one interface, and a spacing is between the facing planes of atoms. The potential's step is the electrostatic potential in the vacuum above less that below, and so is positive where the dipole points up. An electron's vacuum level is that much higher below than above. The polarisation is the dipole per area, which is ε₀ times the step. The moved electrons are those that cross the middle of a gap as the layers are put together.", "known_errors": ["Against measurements, r²SCAN+rVV10's mean absolute error, as a share of their mean, is 16% for the steps of BN's and four dichalcogenides' parallel stacks of 2 to 6 layers (chiefly Wang et al., arXiv:2108.07659, and Cao et al., arXiv:2407.20303; 14 values, mostly too low; 18% in changes between like cases, with 13 of 16 the right way; mark met); 0.3% for hexagonal layers' lattice constants, against their bulk crystals' (11 values, mostly too high; 2.2% in changes between like cases, with 53 of 53 the right way; mark met); 1.6% for the distances between layers' middles, against their bulk crystals' (13 values, mostly too high; 3.4% in changes between like cases, with 67 of 67 the right way; mark met). The marks are our own, and were set beforehand.", "r²SCAN+rVV10's steps are 10% off measured ones in bilayers and 20% in thicker stacks, for BN and dichalcogenides. It puts MoS₂'s above those of WS₂, MoSe₂ and WSe₂, where the one study of all four puts it lowest.", "The LDA has no long-range dispersion. Its binding energies in an early sample of bilayers differ from r²SCAN+rVV10's by 34% (144 cases, mostly below, and 50% at worst).", "Band edges and gaps weren't checked against measurements. These methods' gaps, HSE06's included, are usually under a free layer's quasiparticle gap."], "doubts": ["Some of these results are doubtful; see the notes after them."], "layers": [{"layer": "α-In₂Se₃-type Ga₂Se₃ (fourfold side down)", "structure": "of α-In₂Se₃'s type", "r²SCAN+rVV10": {"own_lattice_constant_A": 3.776, "strain_percent": 0.0, "size_of_its_own_step_V": 1.285}}], "each_layer_against_the_one_below": ["parallel", "parallel"], "lattice_constant_A": {"r²SCAN+rVV10": 3.776, "rev-vdW-DF2": 3.808, "optB86b-vdW": 3.8, "LDA": 3.736}, "binding_energy_meV_per_A2": {"r²SCAN+rVV10": 16.87, "LDA": 11.24}, "spacings_from_the_bottom_A": {"r²SCAN+rVV10": [3.228, 3.222], "rev-vdW-DF2": [3.097, 3.098], "optB86b-vdW": [3.102, 3.101], "LDA": [2.972, 2.968]}, "potential's_step_mV": {"r²SCAN+rVV10": -2781.3, "rev-vdW-DF2": -2165.8, "optB86b-vdW": -2200.3, "LDA": -2301.2}, "methods_agree_on_its_sign": "yes", "polarisation_pC_per_m": {"r²SCAN+rVV10": -24.626, "rev-vdW-DF2": -19.176, "optB86b-vdW": -19.482, "LDA": -20.375}, "rise_of_the_mean_potential_at_the_atoms_from_each_layer_to_the_next_mV": {"r²SCAN+rVV10": [-779.1, -751.4], "rev-vdW-DF2": [-582.4, -537.4], "rev-vdW-DF2 with spin–orbit coupling": [-575.5, -532.7], "optB86b-vdW": [-591.8, -548.4], "LDA": [-604.4, -541.1]}, "electrons_moved_up_across_each_gap_1e12_per_cm2": {"r²SCAN+rVV10": [-12.53, -12.79]}, "note_on_the_edges": "In rev-vdW-DF2 and rev-vdW-DF2 with spin–orbit coupling the filled and empty bands cross or nearly touch, so there is little or no gap.", "gap_eV": {"r²SCAN+rVV10": -0.047, "optB86b-vdW": -0.168, "LDA": -0.111}, "valence_and_conduction_edges_against_the_vacuum_above_eV": {"r²SCAN+rVV10": [-6.375, -6.421], "optB86b-vdW": [-6.144, -6.312], "LDA": [-6.175, -6.286]}, "their_places": {"r²SCAN+rVV10": ["0.32 of the way from Γ to M, with 0%, 0% and 100% on the layers from the bottom", "M, with 95%, 4% and 0% on the layers from the bottom"]}, "r²SCAN+rVV10_structure": {"cell_A": [[3.2704, -1.8882, 0.0], [3.2704, 1.8882, 0.0], [0.0, 0.0, 40.0]], "fractional_positions": {"Se": "0.0000 0.0000 0.1836; 0.3333 0.3333 0.2700; 0.0000 0.0000 0.3409; 0.3333 0.3333 0.4216; 0.6667 0.6667 0.5079; 0.3333 0.3333 0.5787; 0.6667 0.6667 0.6592; 0.0000 0.0000 0.7456; 0.6667 0.6667 0.8165", "Ga": "0.3333 0.3333 0.2119; 0.6667 0.6667 0.3098; 0.6667 0.6667 0.4497; 0.0000 0.0000 0.5476; 0.0000 0.0000 0.6873; 0.3333 0.3333 0.7855"}}, "notes_on_the_results": {"doubts": ["In r²SCAN+rVV10, rev-vdW-DF2, rev-vdW-DF2 with spin–orbit coupling, optB86b-vdW and LDA the gap of the stack is under 0.15 eV, or closed (bands that overlap can show as a negative gap, or as a small positive one). So small a gap is rough, since the k-mesh and the smearing can move it by a few hundredths of an eV or more.", "No result for HSE06: VASP's electrons didn't converge."]}, "run_times": ["r²SCAN+rVV10 relaxation in VASP, 2 runs (5 atoms): 292 to 775 s each on 8 vCPUs (AMD EPYC).", "r²SCAN+rVV10 relaxation in VASP, 2 runs (15 atoms): 448 to 1,826 s each on 32 vCPUs (AMD EPYC).", "r²SCAN+rVV10 relaxation in VASP (5 atoms): 367 s on 16 vCPUs (AMD EPYC).", "r²SCAN+rVV10 single point and bands in VASP, 2 runs (15 atoms): 554 to 733 s each on 32 vCPUs (AMD EPYC).", "r²SCAN+rVV10 single points in VASP (5 atoms): 190 s on 32 vCPUs (AMD EPYC).", "rev-vdW-DF2 relaxation in VASP, 2 runs (5 atoms): 165 to 254 s each on 8 vCPUs (AMD EPYC).", "rev-vdW-DF2 relaxation in VASP (15 atoms): 754 s on 16 vCPUs (AMD EPYC).", "rev-vdW-DF2 single point and bands in VASP, 2 runs (15 atoms): 253 to 387 s each on 32 vCPUs (AMD EPYC).", "rev-vdW-DF2 single point and bands with spin–orbit coupling in VASP, 2 runs (15 atoms): 1,692 to 2,377 s each on 32 vCPUs (AMD EPYC).", "rev-vdW-DF2 single points in VASP (5 atoms): 83 s on 16 vCPUs (AMD EPYC).", "optB86b-vdW relaxation in VASP, 2 runs (5 atoms): 199 to 291 s each on 8 vCPUs (AMD EPYC).", "optB86b-vdW relaxation in VASP (15 atoms): 653 s on 16 vCPUs (AMD EPYC).", "optB86b-vdW single point and bands in VASP, 2 runs (15 atoms): 223 to 845 s each on 32 vCPUs (AMD EPYC, Intel Xeon).", "optB86b-vdW single points in VASP (5 atoms): 109 s on 16 vCPUs (AMD EPYC).", "LDA relaxation in VASP, 2 runs (5 atoms): 109 to 122 s each on 8 vCPUs (AMD EPYC).", "LDA relaxation in VASP (15 atoms): 645 s on 16 vCPUs (AMD EPYC).", "LDA single point and bands in VASP, 2 runs (15 atoms): 196 to 369 s each on 32 vCPUs (AMD EPYC).", "LDA single points in VASP (5 atoms): 118 s on 16 vCPUs (AMD EPYC).", "r²SCAN+rVV10 single points with spin in VASP (15 atoms): 3,815 s on 32 vCPUs (AMD EPYC).", "r²SCAN+rVV10 single points of the layers, together and alone, in VASP (15 atoms): 971 s on 32 vCPUs (AMD EPYC).", "hybrid's single point in VASP, with no result: 20,496 s on 32 vCPUs (Intel Xeon)."]}